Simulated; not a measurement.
{"formula": "Fe2BeSi", "space_group": "I4/mmm", "property": "vacancy", "of": {"defect": "Be vacancy", "charge": 0}, "method": {"name": "r²SCAN supercell, relaxed in a fixed cell", "program": "dft", "known_error": "In 25 pure metals the vacancy's energy was 0.3 eV from the measured one on average and up to 1.1 eV off; no alloy or metallic compound was checked, and of magnetic compounds only two oxides, whose O vacancies were 0.3 and 0.9 eV too high."}, "notes": ["It is in an antiferromagnetic supercell of 64 atoms that repeats every 9.4 Å.", "In the compound the chemical potential of Be is at most its element's, and wherever it is lower, the vacancy costs less by as much.", "The remaining notes are on the crystal's structure and ground state.", "r²SCAN puts the magnetic metals Cr, Fe and Co too low in energy beside many of their compounds, so one that has been made can seem unstable, most of all where that element is among its competing phases.", "r²SCAN can give a metal moments that are too large, or that the real one lacks, and can choose the wrong order."], "caution": "The crystal's structure or ground state is in some doubt; see the notes after the results.", "values": {"formation_energy_with_its_atom_put_in_its_element_eV": 1.34, "the_same_with_no_atom_moved_eV": 1.34, "element_as": "hcp Be (space group P6_3/mmc)", "change_of_net_moment_muB": 0.0}, "structure": {"cell": {"a": 3.932, "c": 5.12}, "sites": [["Fe", "4d", 0, 0.5, 0.25], ["Be", "2a", 0, 0, 0], ["Si", "2b", 0, 0, 0.5]], "relaxed_in": "r²SCAN", "starting_structure": "a calculated one from the Materials Project"}, "ground_state": {"method": "r²SCAN", "program": "dft", "energy_above_hull_meV_per_atom": 72, "magnetic_order": "antiferromagnetic"}, "notes_on_the_results": {"notes": ["Relaxing moves the nearest atoms: 8 Fe by 0.04 Å inwards; 6 Si by 0.03 Å outwards on average.", "The vacancy is set against the supercell relaxed without it, which lies 0.07 eV under the undistorted crystal. A learned potential (PET-OMat) gave DFT its first guess, and found no other low minimum by pushing the atoms around this vacancy.", "The remaining notes are on the crystal's structure and ground state.", "The crystal's relaxation began in space group Fm-3m with 4 atoms in the primitive cell, and didn't keep that symmetry.", "Against the structure on which the magnetic orders were first compared, the lowest one's relaxation strains the crystal by up to 4.4%."]}, "run_times": {"this_property": ["The learned potential PET-OMat, relaxations of a supercell with a vacancy (63 atoms, 1 defect position): 32 s on 16 vCPUs (AMD EPYC).", "r²SCAN relaxation in a fixed cell, 2 runs (3×3×3 k-mesh, spin-polarised): 79 s (64 atoms, 6 steps) and 1.8 min (63 atoms, 7 steps) on 16 vCPUs (Intel Xeon).", "r²SCAN single point, 4 runs (spin-polarised): from 4 s (8 atoms, 1,728 k-points) to 3.8 min (63 atoms, 6×6×6 k-mesh) on 16 vCPUs, summing to 8.4 min.", "r²SCAN single point (8 atoms, 216 k-points, spin-polarised): 9 s on 4 vCPUs (Intel Xeon).", "Together these used 3.2 vCPU-hours.", "Its runs, timed or not, include those on the perfect crystal, but not any shared ones behind its element's energy."]}}